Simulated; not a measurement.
{"formula": "Sr2Rh", "space_group": "Fm-3m", "property": "electron–phonon coupling and superconductivity", "method": {"name": "An attempt at harmonic phonons and their coupling to the electrons by linear response in r²SCAN, without spin–orbit coupling", "program": "dft", "known_error": "In our tests, several metals that have been made had an imaginary phonon in PBEsol, and of the 48 that didn't, three had one in r²SCAN."}, "notes": ["The remaining notes are on the crystal's structure and ground state.", "A real form can lie above another if it is made at high pressure or temperature. DFT can also misrank two forms, as r²SCAN puts rutile above anatase, and hcp Co above bcc."], "structure": {"cell": {"a": 7.287}, "sites": [["Sr", "8c", 0.25, 0.25, 0.25], ["Rh", "4a", 0, 0, 0]], "relaxed_in": "r²SCAN", "starting_structure": "a calculated one from the Materials Project"}, "values": {"electron_phonon_coupling_lambda": null, "superconducting_temperature_K": null}, "ground_state": {"method": "r²SCAN", "program": "dft", "energy_above_hull_meV_per_atom": 94, "magnetic_order": "none"}, "notes_on_the_results": {"notes": ["No value is given. In r²SCAN it has an imaginary harmonic phonon, of 3.9i meV at q = (1, 0, 0) in the reciprocal axes of the cell that is given. The crystal may distort, or be held by its atoms' own motion, or the functional may be wrong. A mode this small can also come from too few k-points. In that phonon, Sr has 100% of the atoms' mean square displacement. Of the mean square motion between Sr and its nearest neighbours (Rh), 33% is along the bonds and the rest across them. There were 2 runs, in which the phonons' mesh, the k-points and the Fermi surface's mesh stood for supercells of the following widths. At 15, 46 and 124 Å, some phonons came out imaginary between the calculated wavevectors. At 21, 41 and 134 Å, a calculated phonon was imaginary, at 3.9i meV.", "The remaining notes are on the crystal's structure and ground state.", "Another structure of this formula, one from Alexandria in space group Pnma, lies 29 meV per atom below the crystal."]}, "run_times": {"this_property": ["r²SCAN single point (3 atoms, 5×5×5 k-mesh): 4 s on 4 vCPUs (Intel Xeon).", "r²SCAN relaxation, 2 runs (3 atoms, 2 steps): 9 s (7×7×7 k-mesh) and 10 s (13×13×13 k-mesh) on 4 vCPUs (Intel Xeon).", "r²SCAN DFPT electron–phonon coupling with its ground state, Boltzmann resistivity and Eliashberg equations, completed despite an imaginary phonon (3 atoms, 9×9×9 k-mesh, 3×3×3 q-mesh, 24×24×24 fine k- and q-mesh): 1.7 min on 16 vCPUs (AMD EPYC).", "r²SCAN DFPT electron–phonon coupling with its ground state, Boltzmann resistivity and Eliashberg equations, stopped early after an imaginary phonon (3 atoms, 8×8×8 k-mesh, 4×4×4 q-mesh): 1.8 min on 16 vCPUs (Intel Xeon).", "Together these used 57 vCPU-minutes."]}}